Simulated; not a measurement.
{"formula": "CuNi2AsO6", "space_group": "P1", "property": "magnetic ground state among collinear orders", "method": {"name": "r²SCAN+U (U = 3 eV on Cu and 2.4 eV on Ni)", "program": "dft", "known_error": "On oxides and halides with a U in our tests, it told rightly whether a magnet has a net moment or is an antiferromagnet in 158 of 184, missed measured ordered moments by 0.3 μB on average, and gave an order to 10 of 11 that really have none. Its competing phases and elements may have used one too. Put on one zero, their energies agreed within 0.13 meV per atom in nine of ten, but about one magnetic run in fifty ended in another state."}, "notes": ["The moments are spins alone, and a site's is that within a sphere whose radius is about 0.4 of its atom's shortest bond.", "A label such as Ni1 counts that element's sites, in the structure's order.", "In our tests on ten oxides and oxychlorides of divalent Cu, the gap in r²SCAN with a U missed measured ones by 0.4 eV on average, and was from 1.0 too narrow to 0.4 too wide.", "Where Cu is beyond divalent, the gap and the moments can be false: r²SCAN with a U gave both to LaCuO₃, whose films are paramagnetic metals (Wang et al., arXiv:2504.07369, 2025)."], "caution": "Some of these results are doubtful; see the notes after them.", "values": {"magnetic_order": "antiferromagnetic", "kind_of_order_is_decided_in_this_method": true, "net_moment_μB_per_formula_unit": 0.0, "site_moments_μB": {"Cu": [0.7, -0.7], "Ni1": [1.08, -1.08], "Ni2": [1.64, -1.64], "O1": [0.08, -0.08], "O2": [0.05, -0.05], "O5": [0.05, -0.05], "O6": [0.04, -0.04]}, "list_of_orders": [{"order": "the ground state's order (spins opposed in none of the Cu–Ni1 pairs at 2.75 Å, all of the Cu–Ni2 pairs at 2.87 Å, none at 2.95 Å, none of the Ni1–Ni2 pairs at 3.62 Å, none at 3.69 Å, all at 3.71 Å and all at 3.97 Å)", "energy_meV_per_magnetic_atom": -12.1}, {"order": "spins opposed in all of the Cu–Ni1 pairs at 2.75 Å, all of the Cu–Ni2 pairs at 2.87 Å, none at 2.95 Å, none of the Ni1–Ni2 pairs at 3.62 Å, none at 3.69 Å, none at 3.71 Å and all at 3.97 Å", "energy_meV_per_magnetic_atom": -6.2}, {"order": "spins opposed in all of the Cu–Ni1 pairs at 2.75 Å, none of the Cu–Ni2 pairs at 2.87 Å, all at 2.95 Å, none of the Ni1–Ni2 pairs at 3.62 Å, none at 3.69 Å, all at 3.71 Å and all at 3.97 Å", "energy_meV_per_magnetic_atom": -4.3}, {"order": "parallel spins", "energy_meV_per_magnetic_atom": 0}, {"order": "Cu opposed to Ni (spins opposed in all of the Cu–Ni1 pairs at 2.75 Å, all of the Cu–Ni2 pairs at 2.87 Å, all at 2.95 Å, none of the Ni1–Ni2 pairs at 3.62 Å, none at 3.69 Å, none at 3.71 Å and none at 3.97 Å)", "energy_meV_per_magnetic_atom": 0.1}]}, "structure": {"cell": {"a": 4.814, "b": 5.013, "c": 5.224, "alpha": 64.41, "beta": 89.5, "gamma": 60.81}, "sites": [["Cu", "1a", 0, 0, 0], ["Ni", "1a", 0.2015, 0.5906, 0.5996], ["Ni", "1a", 0.7191, 0.561, 0.1361], ["As", "1a", 0.5084, 0.9709, 0.5403], ["O", "1a", 0.1446, 0.0777, 0.3243], ["O", "1a", 0.3143, 0.0836, 0.8127], ["O", "1a", 0.4404, 0.4042, 0.3611], ["O", "1a", 0.5792, 0.5245, 0.7875], ["O", "1a", 0.7956, 0.7944, 0.3344], ["O", "1a", 0.9104, 0.778, 0.8061]], "relaxed_in": "r²SCAN+U (U = 3 eV on Cu and 2.4 eV on Ni)", "starting_structure": "a calculated one from the Alexandria database"}, "ground_state": {"method": "r²SCAN+U", "program": "dft", "energy_above_hull_meV_per_atom": 70}, "notes_on_the_results": {"notes": ["By their coarse meshes of k-points, the list's energies can be several meV off.", "Spins are parallel out to 2.74 Å, and opposed in all of the Cu–Ni2 pairs at 2.87 Å and in none at 2.93 Å. The spins form (010) layers 1.6 to 2.2 Å apart, two up and two down.", "This is the lowest state found from 33 collinear starts. The list's distances and energies, per Cu or Ni atom, are from rougher runs with fewer k-points, on the structure relaxed from parallel spins. With the two compared states relaxed and with the full k-points, this state lies 12.7 meV per Cu or Ni atom below parallel spins. The list leaves out further states, from −2.5 up.", "The electrons with a U may settle in several states, and this is the lowest that a search found in this cell."]}}